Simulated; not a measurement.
{"formula": "Ce2EuSi2S8", "space_group": "Cc", "property": "relaxed structure and formation energy", "method": {"name": "r²SCAN", "program": "dft", "known_error": "On compounds other than oxides and halides in our tests, it missed measured formation enthalpies by 0.06 eV per atom and volumes by 1.6% on average. Its competing phases and elements may have used any of our builds. Put on one zero, their energies agreed within 0.13 meV per atom in nine of ten, but about one magnetic run in fifty ended in another state."}, "notes": ["A learned potential took the relaxation's first steps, and DFT finished it. No distortion of lower symmetry was looked for, except any that an order of spins or orbitals brings, so the crystal may be unstable against one.", "The hull is built from a list of measured and predicted phases of these elements, in the same method. Most of those were relaxed by a learned potential and then loosely by DFT, which in a few left the potential's cell as it was.", "A label such as Ce1 counts that element's sites, in the structure's order.", "Our list of phases has no other structure of this formula, so none was compared.", "r²SCAN leaves the 4f electron of trivalent Ce at the Fermi level, which can make an insulator a metal. A partly filled 4f shell has several states in r²SCAN, and a calculation can end in one that is up to 0.1 eV per atom above the lowest. r²SCAN can make the volume of a compound of divalent Eu 5% too small.", "r²SCAN can choose the wrong magnetic order, or give one to a crystal that really has none.", "The moment on Ce is the spin alone, without the orbital moment, which opposes the spin and is usually larger."], "structure": {"cell": {"a": 15.604, "b": 9.088, "c": 10.298, "beta": 119.71}, "sites": [["Ce", "4a", 0, 0.0628, 0], ["Ce", "4a", 0.1561, 0.4056, 0.5034], ["Eu", "4a", 0.3368, 0.0834, 0.0082], ["Si", "4a", 0.0897, 0.2556, 0.7754], ["Si", "4a", 0.4099, 0.2567, 0.7319], ["S", "4a", 0.0549, 0.1585, 0.3091], ["S", "4a", 0.0866, 0.4757, 0.7043], ["S", "4a", 0.1639, 0.1251, 0.6904], ["S", "4a", 0.1648, 0.2532, 0.014], ["S", "4a", 0.3312, 0.2581, 0.4933], ["S", "4a", 0.3324, 0.3955, 0.8039], ["S", "4a", 0.425, 0.0437, 0.8206], ["S", "4a", 0.4466, 0.331, 0.1941]], "relaxed_in": "r²SCAN", "before_relaxation": {"source": "a guess, made by putting other elements into another crystal's structure, and relaxing or resizing it with learned potentials", "space_group": "Cc", "cell": {"a": 15.62, "b": 9.101, "c": 10.268, "beta": 119.55}, "sites": [["Ce", "4a", 0, 0.059, 0], ["Ce", "4a", 0.155, 0.4041, 0.5029], ["Eu", "4a", 0.3388, 0.0874, 0.0061], ["Si", "4a", 0.0897, 0.2562, 0.7765], ["Si", "4a", 0.4092, 0.2557, 0.7287], ["S", "4a", 0.0542, 0.1588, 0.308], ["S", "4a", 0.0843, 0.4754, 0.7021], ["S", "4a", 0.1637, 0.1271, 0.6898], ["S", "4a", 0.1648, 0.2535, 0.0148], ["S", "4a", 0.3311, 0.2589, 0.4903], ["S", "4a", 0.3325, 0.3915, 0.8046], ["S", "4a", 0.4243, 0.0422, 0.8163], ["S", "4a", 0.4474, 0.3328, 0.1949]]}}, "values": {"formation_energy_eV_per_atom": -1.726, "energy_above_hull_meV_per_atom": 0, "cohesive_energy_eV_per_atom": 5.04, "band_gap_eV": 0.12, "gap_is_direct": false, "least_direct_gap_eV": 0.14, "density_g_per_cm3": 3.9, "volume_Å3_per_atom": 24.39, "magnetic_order": "ferromagnetic", "kind_of_order_is_decided_in_this_method": true, "net_moment_μB_per_formula_unit": 9.0, "dimensions_of_bonding": 3, "is_polar": true, "nearest_neighbours_Å": {"Si–S": 2.1, "Ce–S": 2.83, "Eu–S": 2.9}, "neighbours": {"Ce1 and Ce2": "8 S at 2.83 to 3.28 Å", "Eu": "8 S at 2.90 to 3.51 Å", "Si1 and Si2": "4 S at 2.10 to 2.14 Å [SiS₄ tetrahedron]", "S1": "1 Si at 2.14 Å and 3 Ce (1 at 2.90, 1 at 2.99 and 1 at 3.21 Å)", "S2, S3, S4 and S5": "1 Si at 2.12 to 2.13 Å, 2 Ce at 2.84 to 3.16 Å and 1 Eu at 3.06 to 3.43 Å", "S6": "1 Si at 2.12 Å, 2 Ce at 2.83 and 2.95 Å and 1 Eu at 3.51 Å", "S7": "1 Si at 2.10 Å, 2 Eu at 2.90 and 3.03 Å and 1 Ce at 3.17 Å", "S8": "1 Si at 2.11 Å, 1 Eu at 2.90 Å and 2 Ce at 2.99 and 3.28 Å"}, "shortest_distances_of_other_pairs_Å": {"Ce–Si": 3.67, "Eu–Si": 3.68}, "lowest_mixture_of_other_formulas": [{"formula": "Ce4Si3S12", "space_group": "P2_1/c", "share_of_atoms": 0.731, "formation_energy_eV_per_atom": -1.685, "structure_is_by_analogy": true}, {"formula": "Eu2SiS4", "space_group": "P2_1/m", "share_of_atoms": 0.269, "formation_energy_eV_per_atom": -1.773, "structure_is_from": "the Materials Project"}], "energy_above_that_mixture_meV_per_atom": -17}, "notes_on_the_results": {"notes": ["Through its 8 S, Ce1 shares edges with 3 Ce, 1 Eu and 4 Si, and corners with 4 Ce and 4 Eu. Through its 8 S, Ce2 shares edges with 1 Ce, 3 Eu and 4 Si, and corners with 6 Ce and 2 Eu. Through its 8 S, Eu shares edges with 4 Ce and 4 Si, and corners with 6 Ce and 2 Eu. Through its 4 S, each Si shares edges with 4 Ce and 2 Eu.", "The formation energy is relative to fcc Ce, distorted bcc Eu (antiferromagnetic in r²SCAN), diamond Si and orthorhombic S₈.", "The Ce₄Si₃S₁₂ in the mixture lies 13 meV per atom below a measured form, which is in space group R3c (COD 4002575).", "The relaxed crystal is itself among the listed phases, one built by analogy with a form of BaLa₂Si₂S₈.", "The band gap is indirect, from the zone-boundary point k = (0.5, 0.5, 0) to a point near k = (0.17, 0.17, −0.47). Both edges of the gap belong to the majority spin. The least direct gap within one spin lies at a point near k = (0.08, 0.22, −0.35). r²SCAN puts europium's filled 4f states too high, so the real gap may be much wider than r²SCAN's. Here k is in the reciprocal axes of the conventional cell."]}, "run_times": {"relaxation_and_ground_state": ["The learned potential PET-OMat, first guess at the structure, which DFT may not use (26 atoms): 10 s on 4 vCPUs (AMD EPYC).", "r²SCAN single point, with its SCF unconverged, 3 runs (spin-polarised): from 1.8 min (26 atoms, 16 k-points) to 77 min (52 atoms, 32 k-points, light settings) on 16 vCPUs, summing to 95 min.", "r²SCAN single point, 17 runs (spin-polarised): from 2.7 min (26 atoms, 60 k-points, light settings) to 44 min (52 atoms, 32 k-points, light settings) on 16 vCPUs, summing to 4.6 h.", "r²SCAN single point, 4 runs (spin-polarised): from 14 min (26 atoms, 144 k-points) to 2.3 h (52 atoms, 72 k-points) on 32 vCPUs (Intel Xeon), summing to 3.3 h.", "r²SCAN relaxation, with its SCF unconverged, 2 runs (26 atoms, spin-polarised): 2.9 min (36 k-points) and 5.2 min (60 k-points) on 16 vCPUs (AMD EPYC).", "r²SCAN relaxation (26 atoms, 36 k-points, spin-polarised, 7 steps): 25 min on 16 vCPUs (AMD EPYC).", "r²SCAN relaxation (26 atoms, 60 k-points, spin-polarised, 2 steps): 42 min on 32 vCPUs (Intel Xeon).", "r²SCAN single point, 17 runs (26 atoms, spin-polarised): from 41 s (60 k-points, light settings) to 6.2 min (144 k-points) on 16 vCPUs, summing to 34 min.", "r²SCAN single point with band energies, 2 runs (26 atoms, 144 k-points, spin-polarised): 14 min (bands at 48 k-points) and 23 min (bands at 77 k-points) on 32 vCPUs (Intel Xeon).", "Together these used 266 vCPU-hours."]}}